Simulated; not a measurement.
{"material": "amorphous SiO₂/largely crystalline HfO₂ with an oxide layer of 75% Ga and 25% Ba", "family": "dipole layers between amorphous silica and largely crystalline hafnia", "design": {"dopant": "Ga", "codopant": "Ba", "share": 25}, "added_cations_1e14_per_cm2": {"Ba": 1.81, "Ga": 5.44}, "method": "Learned potentials made this structure. NEP89 quenched the two films, and PET-MAD relaxed them, and then, with every mass set to 25 u, melted the middle of the stack at 5000 K, held it at 3200 K for 4.5 ps, cooled it to 1400 K in 9 ps and then to 100 K, and relaxed it. r²SCAN at 500 eV (PAW, Γ point, dipole correction) then relaxed it for up to 12 steps, towards 0.12 eV/Å. Atoms tagged 0 stayed where the potentials put them, and those tagged 2 moved as one body. The undoped stacks' and crystalline oxides' values were calculated beforehand in the DFT code, with the same PAW files. A threshold shift is the vacuum step of a blank, which is the same stack with a layer of HfO₂, less this stack's.", "check_against_measurements": "This method missed its check: for six elements, differences between mean shifts were 0.32 V off, where 0.25 was allowed and predicting no change gives 0.44. That supports a large change's direction, and not its size. The other quantities are unchecked. No measured shift was compared for Ba. No measured shift was compared for Ga.", "limits": "There is no silicon channel, gate metal or fixed charge, and the layer was put at the interface by hand. The potentials have no explicit long-range electrostatics. PET-MAD's energies favour large dipoles more than r²SCAN's do, so it probably exaggerates differences between layers. The slab's free faces can set its gap. The melt's height is fixed by an assumed volume for each oxide, which the added thickness mostly repeats.", "note": "This is one small glass. Its step scatters from glass to glass by 0.6 to 1.2 V, depending on the layer, so only the mean of many is a prediction. A state's shares are as the DFT code divides it among the atoms, and another division would give other shares.", "zero_of_the_shifts": "The blank only adds HfO₂ to HfO₂, which should shift nothing, yet its vacuum step lies 0.26 ± 0.05 V from that of the stack with no layer, for an unknown cause. So the zero of these shifts is unsure by about that much, and those from the blank were mostly more negative than the measured ones.", "threshold_shift_of_all_cells_V": {"mean": -0.39, "standard_error": 0.079, "cells": 128, "mean_from_the_stack_with_no_layer": -0.126}, "r2SCAN": {"vacuum_step_hafnia_less_silica_eV": -0.855, "slab_gap_eV": 3.448, "highest_filled_state_shares": {"Si": 0.0, "O": 0.96, "Hf": 0.04, "Ga": 0.0, "Ba": 0.0}, "lowest_empty_state_shares": {"Si": 0.03, "O": 0.58, "Hf": 0.09, "Ga": 0.26, "Ba": 0.04}, "threshold_shift_V": -0.689, "largest_force_left_eV_per_angstrom": 0.102, "dopants": {"Ba": {"effective_coordination_number": 4.62, "oxygen_bond_angstrom": 2.731, "share_of_its_oxygens_on_Si": 0.45, "share_of_its_oxygens_on_Hf": 0.64}, "Ga": {"effective_coordination_number": 3.99, "oxygen_bond_angstrom": 1.86, "share_of_its_oxygens_on_Si": 0.41, "share_of_its_oxygens_on_Hf": 0.53}}, "Si_O_Si_bridges": 44, "oxygens_on_one_Si": 9, "O_O_bonds": 0}, "structure_from_the_learned_potentials": {"cell_angstrom": [10.5, 10.5, 29.0], "elements": "Si O Si Si Si O O O O Si O O Si O O O O O Si O O Si O O Si Si O Si O Si O O O O Si O O Si O Si O O O Si Si O Si Si Si O Si O O O Si O O O O O O O O Si O O O O O Si O O Hf O Hf O O O O O O Hf O O O Hf Hf O Hf O O Hf Hf Hf O O Hf O Hf O O Hf Hf Hf O Hf O O O Hf O O Hf Hf Hf O O O O O O Hf O O Hf O O O O O O O O O O Hf O O Hf Hf O O O O Ga O O O O O Ga O Ba Ga Ga Ba O Ga O O O O Ga", "tags": "0000100111000100000111001101100111011011100001101100001110011011110010002212121222122121222221112111211221222211221221211221112222211111121111111111111111111111111", "positions_angstrom": [[8.664, 9.329, 6.315], [10.185, 8.838, 6.254], [7.684, 6.596, 6.168], [7.259, 2.282, 8.594], [8.001, 8.599, 11.757], [2.057, 10.131, 6.236], [5.978, 1.662, 7.8], [2.118, 6.201, 11.435], [4.147, 7.892, 12.059], [2.794, 2.375, 9.166], [9.453, 3.037, 5.322], [3.985, 9.291, 7.712], [4.941, 5.082, 6.342], [9.823, 9.977, 9.392], [10.035, 4.465, 7.571], [1.264, 8.725, 8.3], [8.048, 9.364, 7.835], [1.68, 3.224, 8.368], [7.469, 8.053, 8.635], [3.359, 9.355, 16.699], [3.552, 7.399, 9.67], [1.152, 1.025, 11.3], [6.226, 5.941, 5.825], [8.746, 0.332, 5.705], [5.179, 4.433, 9.337], [3.719, 6.575, 11.157], [8.416, 2.32, 7.479], [9.032, 0.488, 10.36], [4.128, 3.212, 9.43], [5.539, 1.998, 6.255], [4.389, 0.881, 5.984], [10.012, 5.606, 12.131], [0.197, 7.643, 10.443], [7.783, 1.333, 9.8], [3.386, 0.126, 7.026], [2.26, 1.975, 10.637], [0.391, 4.97, 9.946], [2.026, 5.938, 6.189], [8.548, 10.143, 11.658], [5.052, 9.222, 11.793], [6.678, 3.689, 9.277], [6.88, 1.986, 5.332], [7.811, 8.13, 5.567], [4.512, 8.522, 9.013], [0.859, 4.606, 8.484], [10.146, 1.564, 10.854], [2.425, 9.213, 15.294], [1.22, 8.806, 6.678], [0.566, 6.163, 10.999], [4.835, 5.415, 10.618], [9.922, 4.499, 5.942], [8.8, 5.603, 5.546], [1.813, 5.718, 7.79], [5.887, 7.891, 8.494], [9.622, 6.467, 13.514], [5.696, 2.852, 17.296], [6.508, 8.694, 12.345], [4.932, 5.23, 7.945], [3.539, 5.602, 5.723], [4.709, 0.093, 12.524], [1.06, 1.227, 12.879], [0.9, 5.006, 5.425], [4.982, 9.547, 10.2], [0.61, 9.042, 9.726], [7.911, 8.03, 10.212], [8.896, 7.787, 12.835], [4.967, 3.49, 6.031], [1.839, 7.519, 5.936], [1.425, 9.986, 10.79], [8.409, 1.913, 5.908], [7.998, 6.759, 7.783], [3.024, 1.074, 8.269], [6.382, 5.221, 22.153], [7.494, 3.471, 21.862], [5.354, 10.25, 19.512], [10.215, 10.468, 21.665], [3.986, 3.352, 19.061], [7.824, 1.722, 23.676], [1.702, 3.782, 17.819], [5.016, 1.718, 23.628], [10.214, 3.464, 21.66], [3.718, 10.468, 23.251], [7.958, 3.177, 15.66], [2.246, 10.467, 21.859], [7.495, 10.473, 21.863], [2.278, 8.981, 18.507], [1.13, 1.718, 22.142], [7.428, 6.678, 17.438], [1.132, 8.718, 22.144], [2.574, 8.719, 23.674], [2.573, 1.721, 23.667], [8.97, 3.468, 23.249], [1.132, 5.217, 22.143], [2.476, 2.063, 18.792], [8.961, 8.925, 19.055], [3.787, 5.603, 13.026], [6.383, 8.722, 22.151], [5.994, 5.367, 19.993], [0.778, 5.68, 18.494], [0.982, 0.109, 17.91], [4.966, 10.471, 21.668], [4.034, 6.233, 19.773], [4.032, 3.994, 16.844], [8.969, 10.47, 23.251], [7.826, 5.219, 23.678], [10.267, 0.5, 16.204], [10.268, 1.719, 23.621], [5.016, 5.22, 23.627], [2.244, 6.968, 21.86], [6.38, 1.721, 22.152], [8.616, 5.629, 14.47], [7.767, 3.87, 18.277], [3.718, 6.967, 23.252], [3.716, 3.468, 23.251], [10.126, 10.488, 19.495], [10.213, 6.967, 21.661], [5.016, 8.718, 23.624], [1.518, 7.31, 17.755], [2.573, 5.218, 23.673], [8.554, 0.596, 15.281], [6.29, 1.541, 19.964], [8.972, 6.968, 23.252], [7.826, 8.724, 23.678], [0.941, 1.644, 20.003], [6.073, 3.421, 19.249], [4.252, 5.729, 17.83], [4.965, 6.969, 21.668], [10.268, 5.216, 23.618], [4.965, 3.468, 21.669], [2.245, 3.47, 21.856], [10.268, 8.714, 23.62], [3.668, 2.618, 13.904], [9.513, 6.025, 19.217], [6.453, 8.636, 20.015], [3.455, 0.296, 19.097], [7.986, 7.276, 19.281], [2.139, 5.471, 19.943], [7.494, 6.972, 21.868], [7.304, 1.532, 16.599], [8.226, 4.905, 16.639], [3.932, 8.166, 19.313], [10.205, 4.948, 16.736], [0.588, 6.677, 14.149], [2.438, 4.725, 15.386], [4.755, 4.203, 13.682], [6.049, 3.043, 13.001], [2.984, 7.82, 14.725], [1.005, 9.032, 20.014], [5.199, 4.796, 15.395], [0.725, 2.159, 15.381], [2.185, 1.631, 14.205], [5.738, 0.96, 15.22], [5.346, 7.377, 15.976], [4.35, 0.533, 16.411], [2.349, 6.181, 14.114], [8.601, 3.046, 13.156], [3.073, 0.095, 14.681], [1.006, 3.841, 16.101], [0.843, 9.484, 15.439], [5.833, 0.045, 17.567], [3.203, 1.942, 16.808], [9.014, 0.964, 17.811], [5.172, 1.485, 13.538]]}, "structure_after_r2SCAN": {"cell_angstrom": [10.5, 10.5, 29.0], "elements": "Si O Si Si Si O O O O Si O O Si O O O O O Si O O Si O O Si Si O Si O Si O O O O Si O O Si O Si O O O Si Si O Si Si Si O Si O O O Si O O O O O O O O Si O O O O O Si O O Hf O Hf O O O O O O Hf O O O Hf Hf O Hf O O Hf Hf Hf O O Hf O Hf O O Hf Hf Hf O Hf O O O Hf O O Hf Hf Hf O O O O O O Hf O O Hf O O O O O O O O O O Hf O O Hf Hf O O O O Ga O O O O O Ga O Ba Ga Ga Ba O Ga O O O O Ga", "tags": "0000100111000100000111001101100111011011100001101100001110011011110010002212121222122121222221112111211221222211221221211221112222211111121111111111111111111111111", "positions_angstrom": [[8.664, 9.329, 6.315], [10.185, 8.838, 6.254], [7.684, 6.596, 6.168], [7.259, 2.282, 8.594], [8.026, 8.609, 11.721], [2.057, 10.131, 6.236], [5.978, 1.662, 7.8], [2.206, 6.173, 11.421], [4.09, 8.089, 11.997], [2.816, 2.391, 9.156], [9.453, 3.037, 5.322], [3.985, 9.291, 7.712], [4.941, 5.082, 6.342], [9.845, 9.994, 9.424], [10.035, 4.465, 7.571], [1.264, 8.725, 8.3], [8.048, 9.364, 7.835], [1.68, 3.224, 8.368], [7.469, 8.053, 8.635], [3.881, 9.645, 16.544], [3.583, 7.4, 9.686], [1.212, 1.026, 11.318], [6.226, 5.941, 5.825], [8.746, 0.332, 5.705], [5.208, 4.452, 9.334], [3.812, 6.619, 11.209], [8.416, 2.32, 7.479], [9.051, 0.513, 10.385], [4.141, 3.238, 9.43], [5.539, 1.998, 6.255], [4.389, 0.881, 5.984], [10.144, 5.68, 12.203], [0.267, 7.657, 10.463], [7.827, 1.37, 9.799], [3.386, 0.126, 7.026], [2.276, 2.001, 10.625], [0.405, 4.991, 9.955], [2.026, 5.938, 6.189], [8.484, 10.172, 11.641], [5.132, 9.305, 11.737], [6.696, 3.701, 9.241], [6.88, 1.986, 5.332], [7.811, 8.13, 5.567], [4.512, 8.522, 9.013], [0.859, 4.606, 8.484], [10.18, 1.546, 10.942], [2.875, 9.457, 15.195], [1.22, 8.806, 6.678], [0.659, 6.18, 11.005], [4.935, 5.465, 10.592], [9.922, 4.499, 5.942], [8.8, 5.603, 5.546], [1.813, 5.718, 7.79], [5.887, 7.891, 8.494], [9.854, 6.684, 13.516], [6.17, 3.252, 17.155], [6.523, 8.589, 12.3], [4.932, 5.23, 7.945], [3.539, 5.602, 5.723], [5.066, 0.244, 12.408], [1.248, 1.227, 12.898], [0.9, 5.006, 5.425], [5.039, 9.591, 10.139], [0.64, 9.056, 9.735], [7.96, 8.017, 10.192], [8.999, 7.896, 12.792], [4.967, 3.49, 6.031], [1.839, 7.519, 5.936], [1.474, 10.002, 10.778], [8.409, 1.913, 5.908], [7.998, 6.759, 7.783], [3.024, 1.074, 8.269], [6.939, 5.544, 22.002], [8.051, 3.794, 21.712], [5.848, 10.562, 19.38], [10.772, 10.792, 21.514], [4.456, 3.597, 18.945], [8.382, 2.045, 23.526], [2.257, 4.102, 17.654], [5.573, 2.041, 23.478], [10.771, 3.787, 21.51], [4.275, 10.791, 23.101], [8.447, 3.517, 15.614], [2.803, 10.79, 21.709], [8.053, 10.796, 21.712], [2.792, 9.3, 18.359], [1.688, 2.041, 21.991], [7.854, 6.96, 17.377], [1.689, 9.041, 21.994], [3.131, 9.042, 23.524], [3.13, 2.044, 23.517], [9.527, 3.791, 23.099], [1.689, 5.54, 21.992], [2.959, 2.332, 18.616], [9.505, 9.22, 18.905], [4.03, 5.848, 12.868], [6.94, 9.045, 22.0], [6.508, 5.689, 19.848], [1.307, 5.996, 18.324], [1.488, 0.436, 17.771], [5.523, 10.794, 21.518], [4.558, 6.572, 19.625], [4.473, 4.302, 16.701], [9.526, 10.794, 23.101], [8.384, 5.542, 23.528], [10.681, 0.737, 16.08], [10.825, 2.042, 23.47], [5.574, 5.543, 23.477], [2.802, 7.291, 21.71], [6.937, 2.044, 22.001], [8.904, 5.975, 14.604], [8.282, 4.027, 18.231], [4.276, 7.29, 23.102], [4.273, 3.791, 23.101], [10.651, 10.804, 19.366], [10.77, 7.29, 21.51], [5.573, 9.041, 23.474], [2.031, 7.63, 17.596], [3.13, 5.541, 23.523], [8.965, 0.926, 15.167], [6.795, 1.841, 19.828], [9.529, 7.292, 23.102], [8.383, 9.048, 23.528], [1.449, 1.964, 19.861], [6.522, 3.724, 19.15], [4.753, 6.027, 17.688], [5.522, 7.292, 21.517], [10.825, 5.539, 23.467], [5.522, 3.792, 21.519], [2.802, 3.793, 21.706], [10.825, 9.037, 23.47], [3.934, 2.816, 13.6], [9.999, 6.303, 18.991], [6.983, 8.966, 19.865], [3.954, 0.592, 18.944], [8.495, 7.599, 19.172], [2.65, 5.802, 19.788], [8.051, 7.295, 21.718], [7.774, 1.881, 16.531], [8.749, 5.202, 16.688], [4.446, 8.5, 19.188], [10.721, 5.213, 16.628], [0.864, 7.004, 13.983], [2.806, 4.988, 15.192], [5.003, 4.404, 13.467], [6.339, 3.27, 12.815], [3.377, 8.02, 14.686], [1.538, 9.35, 19.871], [5.497, 5.039, 15.135], [1.144, 2.388, 15.288], [2.51, 1.805, 14.043], [6.16, 1.32, 15.049], [5.908, 7.567, 15.667], [4.838, 0.824, 16.26], [2.623, 6.467, 14.033], [8.886, 3.228, 13.148], [3.473, 0.32, 14.51], [1.46, 4.063, 15.976], [1.297, 9.71, 15.392], [6.326, 0.415, 17.435], [3.691, 2.232, 16.628], [9.49, 1.25, 17.689], [5.484, 1.7, 13.36]]}, "run_times": ["melt and quench of 2 cells with the learned potential PET-MAD, 64 runs (163 atoms): 2,168 to 7,586 s each on 4 vCPUs (AMD EPYC, Intel Xeon).", "r²SCAN relaxation, 128 runs (163 atoms): 116 to 710 s each on 16 vCPUs (AMD EPYC, Intel Xeon).", "HSE06 single point, 4 runs (163 atoms): 454 to 679 s each on 16 vCPUs (AMD EPYC)."]}